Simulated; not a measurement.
{"formula": "Na3BaSr2Sb3", "space_group": "Amm2", "property": "lattice thermal conductivity", "of": {"temperature_K": 300}, "method": {"name": "the phonons' Boltzmann equation with three-phonon, four-phonon and isotope scattering, and wave-like tunnelling between branches, on forces from r²SCAN+rVV10", "program": "The DFT code, phono3py 4.13 and FourPhonon 1.3, with our own scripts for the force constants", "known_error": "In our test of r²SCAN near 300 K on 44 crystals that are bonded in three dimensions, it lay typically 13% above single crystals' measured values and 50% above polycrystals', and one in ten was off by a factor of 2."}, "notes": ["Ba and Sr are ordered here on sites with like surroundings, over which a real sample may mix them at random. The conductivity is the ordered model's. Scattering by disorder is left out, so the disordered alloy's may be several times lower, above all where it mixes unlike masses.", "The conductivity is a mean over directions, for the perfect lattice as it is at 0 K, whether or not that survives to this temperature.", "The force constants were fitted to the forces in 158 randomly displaced supercells, with Born charges found by perturbation theory with r²SCAN.", "The strongest bonds set the cubic forces' share, which says little of a loosely held atom.", "The carriers' medians are weighted by the heat that each mode carries, and that of the free path needn't be the product of the other two. These medians follow whichever modes still carry the heat, so more scattering can raise them.", "Branches are counted from the lowest at each wavevector.", "The phonons' mesh has 1,170 wavevectors, and a listed mode's share of the heat is that of all its equivalent wavevectors together. The modes nearest Γ also stand for the longer waves that the mesh misses, so their shares, and those of the lowest frequencies, depend on the mesh.", "Tunnelling between branches is in the conductivity, and is left out of the shares of the heat and of the medians.", "An element's sites are numbered in the order in which the structure lists them.", "Wavevectors q are in the reciprocal axes of the conventional cell.", "The values leave out spin–orbit coupling.", "The remaining notes are on the crystal's structure and ground state.", "The gap in r²SCAN+rVV10 is typically 20 to 30% too narrow, by our tests.", "With spin–orbit coupling a gap in r²SCAN+rVV10 is usually too narrow, so it needn't be nearer the real one than the gap without."], "values": {"conductivity_W_per_m_K": 2.2, "conductivity_by_axis_W_per_m_K": {"a": 2.7, "b": 2.0, "c": 2.0}, "isotopically_pure_conductivity_W_per_m_K": 2.2, "conductivity_in_100_nm_grains_W_per_m_K": 1.6, "conductivity_by_axis_within_one_100_nm_grain_W_per_m_K": {"a": 1.9, "b": 1.5, "c": 1.5}, "frequency_below_which_heat_is_carried_in_100_nm_grains_cm-1": {"50%": 50, "90%": 93}, "percent_of_heat_by_the_lowest_three_branches_in_100_nm_grains": 68, "lattice_thermal_diffusivity_mm2_per_s": 1.8, "isochoric_heat_capacity_MJ_per_m3_K": 1.24, "heat_carriers": {"median_free_path_nm": 26, "median_speed_km_per_s": 2.0, "median_lifetime_ps": 13, "percent_of_heat_capacity_that_carries_half_the_heat": 1.7}, "frequency_below_which_heat_is_carried_cm-1": {"50%": 44, "90%": 84}, "percent_of_heat_by_frequency_cm-1": {"0 to 20": 15, "20 to 40": 29, "40 to 60": 28, "60 to 80": 17, "80 to 100": 6, "100 to 120": 3, "over 120": 2}, "percent_of_heat_by_branch": {"1": 25, "2": 22, "3": 29, "4": 4, "5": 3, "6": 4, "7 to 27": 14}, "modes_that_carry_the_most_heat": [{"branch": 3, "at": "q = (1/13, 0, 0)", "equivalent_wavevectors": 2, "frequency_cm-1": 21, "speed_km_per_s": 3.9, "lifetime_ps": 55, "percent_of_heat": 1.9}, {"branch": 3, "at": "q = (0, 0, 1/9)", "equivalent_wavevectors": 2, "frequency_cm-1": 16, "speed_km_per_s": 3.5, "lifetime_ps": 79, "percent_of_heat": 1.9}, {"branch": 1, "at": "q = (1/13, 1/5, 1/9)", "equivalent_wavevectors": 8, "frequency_cm-1": 18, "speed_km_per_s": 2.1, "lifetime_ps": 60, "percent_of_heat": 1.7}, {"branch": 3, "at": "q = (1/13, 1/5, 1/9)", "equivalent_wavevectors": 8, "frequency_cm-1": 32, "speed_km_per_s": 3.7, "lifetime_ps": 17, "percent_of_heat": 1.5}, {"branch": 3, "at": "q = (0, 1/5, 1/9)", "equivalent_wavevectors": 4, "frequency_cm-1": 23, "speed_km_per_s": 3.5, "lifetime_ps": 35, "percent_of_heat": 1.5}, {"branch": 1, "at": "q = (1/13, 0, 1/9)", "equivalent_wavevectors": 4, "frequency_cm-1": 15, "speed_km_per_s": 2.1, "lifetime_ps": 87, "percent_of_heat": 1.4}, {"branch": 3, "at": "q = (0, 1/5, 0)", "equivalent_wavevectors": 2, "frequency_cm-1": 17, "speed_km_per_s": 3.6, "lifetime_ps": 55, "percent_of_heat": 1.4}, {"branch": 3, "at": "q = (1/13, 1/5, 0)", "equivalent_wavevectors": 4, "frequency_cm-1": 28, "speed_km_per_s": 3.9, "lifetime_ps": 24, "percent_of_heat": 1.3}], "heat_capacity_weighted_anharmonic_linewidth_percent_of_frequency": 1.4, "cubic_forces_at_classical_thermal_displacements_percent_of_harmonic": 20, "four_phonon_percent_of_heat_carrying_phonons_scattering": 8, "tunnelling_percent_of_conductivity": 4}, "structure": {"cell": {"a": 4.913, "b": 14.52, "c": 8.222}, "sites": [["Na", "2a", 0, 0, 0], ["Na", "4d", 0, 0.1205, 0.3606], ["Ba", "2b", 0.5, 0, 0.6646], ["Sr", "4e", 0.5, 0.2083, 0.0353], ["Sb", "2b", 0.5, 0, 0.2338], ["Sb", "4d", 0, 0.1714, 0.7443]], "relaxed_in": "r²SCAN+rVV10", "starting_structure": "a calculated one from the Open Quantum Materials Database"}, "ground_state": {"method": "r²SCAN+rVV10", "program": "dft", "energy_above_hull_meV_per_atom": 1, "magnetic_order": "none"}, "notes_on_the_results": {"notes": ["The conductivity would be 9% higher without four-phonon scattering, and unchanged in the relaxation-time approximation.", "Our own correction for the longest sound waves, which phono3py's mesh samples poorly, gives 8% of the conductivity.", "The grains' walls are taken to scatter every phonon. The conductivity in grains includes 0.09 W/(m K) of tunnelling, which was calculated again with the walls' scattering added to the modes' widths. The values by axis within one grain include tunnelling.", "Tunnelling isn't calculated again for the mean values without four-phonon scattering and with one isotope of each element, but is held at 0.09 W/(m K).", "By the fitted force constants, the lowest optical mode at Γ is 74 cm⁻¹, moving the atoms mostly along c, with 58% of its kinetic energy on Ba, 29% on Sr and 11% on Sb; and the lowest mode of the waves that double the cell, at q = (0, 1/2, 1/2), is 40 cm⁻¹, with 38% of its kinetic energy on Ba, 38% on Sb (24% on Sb2 and 14% on Sb1) and 19% on Sr. A mode can be low because its atoms are heavy, so these shares needn't show which atom is held most loosely.", "A separate calculation of its harmonic spectrum, by frozen waves, found no imaginary mode at its own wavevectors."]}, "run_times": {"this_property": ["Drawing of randomly displaced supercells: 2 s on 4 vCPUs (AMD EPYC).", "r²SCAN+rVV10 single point, 144 runs: from 5 s (27 atoms, 2×2×2 k-mesh) to 48 s (45 atoms, 8 k-points) on 16 vCPUs, summing to 39 min.", "r²SCAN+rVV10 single point, 18 runs (36 atoms, 4 k-points): 32 to 47 s each on 4 vCPUs (Intel Xeon), summing to 12 min.", "r²SCAN DFPT permittivity and Born charges with their ground state (9 atoms, 96 k-points, 324-point k-mesh for the density and further k-points of its own for the field's response): 2.4 min on 16 vCPUs (Intel Xeon).", "phono3py and FourPhonon, phonon Boltzmann transport with three-phonon scattering and randomly sampled four-phonon processes, after a fit of force constants to given forces (9 atoms, 1,170 three-phonon q-points): 3.7 min on 16 vCPUs (AMD EPYC).", "Together these used 13 vCPU-hours."]}}